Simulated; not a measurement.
{"material": "amorphous Si₉₄Ca₆ oxynitride with 52% N", "nominal_atomic_percent": {"Ca": 2.36, "N": 31.52, "O": 29.1, "Si": 37.01}, "how_its_cells_were_made": "The learned potential PET-MAD-S 1.6 cooled 6 melts of about 102 atoms (starting temperature 3700 to 4200 K) at 82 to 92 K/ps, with its pressure corrected to DFT's, to 45% of their starting temperature, and then to 300 K in a few ps. VASP, in r²SCAN+rVV10 without spin, then relaxed each glass's atoms and volume at 0 K. Springs kept the hot anions from pairing. So fast a quench leaves more disorder than a real glass has, and the composition may really crystallise or unmix.", "cell": "Number 6 of 6. One cell's values scatter about the glass's.", "atoms_in_the_cell": {"Ca": 2, "N": 32, "O": 30, "Si": 38}, "structure": {"method": "A learned potential's quench, last relaxed in r²SCAN+rVV10 by our DFT code.", "cubic_cell_side_angstrom": 10.588, "positions_angstrom": {"Ca": [[1.49, 8.87, 9.95], [1.94, 4.38, 4.36]], "N": [[3.13, 5.32, 9.13], [1.38, 6.98, 3.8], [9.35, 2.9, 2.91], [10.01, 6.67, 2.43], [10.36, 2.18, 9.58], [7.79, 1.61, 8.17], [9.25, 1.07, 5.49], [4.83, 6.39, 7.0], [5.79, 4.61, 4.79], [1.53, 4.94, 6.73], [3.69, 8.0, 2.89], [10.23, 4.94, 4.83], [6.38, 3.3, 2.02], [5.75, 10.27, 9.62], [0.59, 9.58, 5.6], [8.1, 3.35, 5.41], [3.24, 2.78, 3.29], [8.07, 9.57, 4.91], [3.92, 3.86, 6.61], [7.93, 5.14, 3.18], [3.28, 8.35, 5.72], [9.97, 7.78, 9.68], [2.16, 4.56, 1.44], [4.51, 1.37, 7.95], [9.65, 0.22, 2.78], [1.01, 1.61, 4.34], [5.99, 2.58, 9.88], [2.16, 2.65, 8.2], [1.19, 1.89, 1.58], [9.94, 3.32, 7.18], [8.34, 1.48, 0.68], [9.17, 7.43, 4.99]], "O": [[4.04, 6.48, 0.6], [7.53, 7.73, 2.88], [2.57, 10.13, 7.69], [8.19, 3.88, 9.67], [2.97, 10.55, 3.36], [5.53, 0.8, 1.38], [5.65, 8.52, 1.18], [10.53, 10.48, 0.25], [5.67, 9.07, 7.2], [6.6, 4.01, 7.47], [3.53, 9.78, 0.84], [0.55, 1.02, 7.21], [8.33, 9.24, 0.73], [3.6, 5.91, 4.65], [7.3, 1.2, 3.33], [1.33, 8.9, 1.94], [5.84, 2.12, 5.82], [5.53, 5.99, 2.5], [4.64, 7.79, 9.15], [5.86, 5.39, 9.44], [3.79, 2.59, 0.67], [7.97, 6.62, 0.62], [7.27, 8.07, 9.15], [6.06, 7.72, 5.04], [9.28, 8.73, 7.3], [1.6, 6.87, 0.6], [9.76, 6.11, 7.41], [1.18, 7.96, 7.68], [2.11, 0.69, 9.83], [3.31, 1.29, 5.58]], "Si": [[6.05, 1.24, 8.8], [1.93, 9.02, 6.64], [8.63, 2.28, 9.7], [10.48, 4.87, 6.62], [6.56, 3.58, 5.88], [7.84, 2.28, 2.18], [6.27, 4.7, 3.11], [9.14, 10.56, 1.13], [2.87, 9.39, 2.29], [4.35, 2.18, 6.45], [4.96, 7.96, 6.26], [5.37, 2.38, 0.9], [2.73, 1.42, 4.06], [2.68, 5.6, 0.29], [0.05, 1.69, 2.88], [0.48, 2.42, 8.06], [2.64, 4.27, 7.76], [8.34, 6.49, 2.17], [4.8, 7.24, 1.8], [0.31, 0.7, 5.63], [8.94, 4.06, 4.09], [9.51, 8.94, 5.73], [7.57, 8.02, 4.45], [10.31, 6.53, 4.14], [8.46, 0.38, 4.1], [5.89, 8.79, 8.79], [8.69, 2.24, 6.63], [8.44, 7.92, 10.3], [4.6, 6.19, 8.75], [0.96, 7.27, 2.07], [6.65, 4.02, 9.11], [2.96, 7.38, 4.32], [5.17, 10.0, 0.64], [0.79, 1.29, 0.04], [4.55, 5.22, 5.78], [2.62, 3.01, 1.75], [2.87, 1.05, 8.39], [10.14, 7.55, 8.07]]}}, "density": {"method": "The volume that VASP's r²SCAN+rVV10 gave after the learned potential's quench.", "known_error": "It was 4% from the measured density (root mean square) in 45 oxide glasses and dense films.", "g_per_cm3": 2.9}, "thermal_conductivity": {"method": "Calculated by the harmonic theory of Allen and Feldman, in r²SCAN+rVV10 without spin, by our plane-wave PAW DFT code. That relaxed the cell's atoms again at its volume, to 0.003 eV/Å, and found its force constants by perturbation theory, at 500 eV and Γ. They were interpolated to 4×4×4 wavevectors, with the long-ranged forces of the Born charges. A mode's diffusivity sums its couplings to the others by the heat flux, and we gave that sum's delta function a Gaussian's standard deviation of 1.7 meV, which is four spacings of the lower half of the modes. The modes have Bose–Einstein statistics, and the structure is frozen at every temperature. Anharmonicity, the long free paths of sound waves, any electrons' heat and a film's interfaces are left out.", "known_error": "It usually reads low, and it failed its check on films. For about 55 bulk oxide glasses at room temperature, it gave a median 0.8 of the measured value, and 0.65 to 1.1 for eight in ten. About a quarter of those were measured as diffusivities, which we multiplied by our own heat capacities. For 19 oxide and nitride films the median was 0.8 too, but that range was 0.5 to 1.6, and it predicted the changes between one laboratory's films no better than assuming none. In–Zn and In–Ga–Zn oxides read 0.45 to 0.75, and no oxide of Hf or Zr could be checked. Other temperatures are nearly unchecked, and the cold values can be much lower still, as Si₃N₄'s was at 100 K.", "cautions": ["Some of these results are doubtful; see the notes after them."], "at_300_k_w_per_m_k": 1.19, "along_x_y_and_z_at_300_k_w_per_m_k": [1.18, 1.14, 1.25], "by_temperature_w_per_m_k": {"100 K": 0.457, "150 K": 0.722, "200 K": 0.924, "250 K": 1.07, "300 K": 1.19, "400 K": 1.35, "500 K": 1.44, "600 K": 1.5}, "notes_on_the_results": {"cautions": ["In this cell, halving or doubling the Gaussian changes the value at 100 K by 15%."]}}, "dielectric_response": {"method": "Perturbation theory in r²SCAN+rVV10 by our DFT code, on a shifted 2×2×2 mesh, with the ions' part from the harmonic modes at Γ. One soft mode can dominate that part in a cell.", "known_error": "These weren't themselves checked against measurements. In 356 oxide cells both constants were a median 2% above those of a method in VASP, whose static constant erred by about 25% against measured oxides. That one was 1.6 to 1.8 times too high for five of nine films with much La or Zr, and only 0.4 to 0.6 of the four highest measured constants, those of Nb₂O₅, SrTa₂O₆, LaLuO₃ and a bismuth borate.", "electronic_dielectric_constant": 3.27, "static_dielectric_constant": 6.8, "mean_born_charges_e": {"Ca": 2.39, "N": -2.26, "O": -1.89, "Si": 3.27}}, "run_times": ["r²SCAN+rVV10 relaxation, perturbation theory with a field and Allen–Feldman sums in our DFT code (102 atoms): 373 s on 16 vCPUs (AMD EPYC)."]}